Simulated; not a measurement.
{"formula": "RbGdSe4", "space_group": "P4/nbm", "property": "band gap", "method": {"name": "HSE06, without phonons or spin–orbit coupling", "program": "dft", "known_error": "In our tests on 150 semiconductors to which it gave 1 to 4 eV, HSE06 missed the measured gap by 0.3 eV on average, and was up to about 1 eV too narrow in ionic ones."}, "notes": ["HSE06's band edges were sought on its k-mesh, at points where the ground state's bands lie at or near their edges, and where its own levels pointed to a narrower gap. So a place that symmetry doesn't fix is usually taken from those bands, and is only rough.", "HSE06 with spin–orbit coupling isn't set up here for magnets.", "Coordinates of k are in the reciprocal axes of the conventional cell.", "The remaining notes are on the crystal's structure and ground state.", "r²SCAN+rVV10 can choose the wrong magnetic order, or give one to a crystal that really has none."], "structure": {"origin_choice": 2, "cell": {"a": 6.286, "c": 8.52}, "sites": [["Rb", "2a", 0.25, 0.25, 0], ["Gd", "2b", 0.25, 0.25, 0.5], ["Se", "8m", 0.1151, 0.8849, 0.2972]], "relaxed_in": "r²SCAN+rVV10", "starting_structure": "a calculated one from the Open Quantum Materials Database"}, "values": {"band_gap_eV": 1.32, "gap_type": "indirect", "valence_top_at": "Γ", "conduction_bottom_at": "near k = (0.28, 0.28, 0.01)", "least_direct_gap_eV": 2.16, "least_direct_gap_at": "Γ", "band_gap_with_spin_orbit_eV": null}, "ground_state": {"method": "r²SCAN+rVV10", "program": "dft", "energy_above_hull_meV_per_atom": 0, "band_gap_eV": 0.86, "magnetic_order": "antiferromagnetic"}, "run_times": {"this_property": ["HSE06 single point with band energies (12 atoms, 32 k-points, bands at 2 k-points, spin-polarised): 57 s on 16 vCPUs (Intel Xeon).", "PBEsol+U single point (12 atoms, 8 k-points, spin-polarised): 8 s on 4 vCPUs (Intel Xeon).", "HSE06 single point (12 atoms, 32 k-points, spin-polarised): 65 s on 16 vCPUs (Intel Xeon).", "Together these used 33 vCPU-minutes."]}}